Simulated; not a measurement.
{"formula": "MnTeO4", "space_group": "Cmmm", "property": "magnetic ground state among collinear orders", "method": {"name": "r²SCAN+U (U = 1.7 eV on Mn)", "program": "dft", "known_error": "On oxides and halides with a U in our tests, it told rightly whether a magnet has a net moment or is an antiferromagnet in 158 of 184, missed measured ordered moments by 0.3 μB on average, and gave an order to 10 of 11 that really have none. Its competing phases and elements may have used any of our builds. Put on one zero, their energies agreed within 0.13 meV per atom in nine of ten, but about one magnetic run in fifty ended in another state."}, "notes": ["The moments are spins alone, and a site's is that within a sphere whose radius is about 0.4 of its atom's shortest bond.", "The values with spin–orbit coupling rest on a further run, with no atom moved and the spins started along c. All the others leave it out."], "caution": "Some of these results are doubtful; see the notes after them.", "structure": {"cell": {"a": 6.514, "b": 7.036, "c": 3.126}, "sites": [["Mn", "2a", 0, 0, 0], ["Te", "2c", 0.5, 0, 0.5], ["O", "4h", 0.2102, 0, 0.5], ["O", "4i", 0, 0.3183, 0]], "relaxed_in": "r²SCAN+U (U = 1.7 eV on Mn)", "starting_structure": "a calculated one from the Alexandria database"}, "values": {"magnetic_order": "antiferromagnetic", "kind_of_order_is_decided_in_this_method": true, "net_moment_μB_per_formula_unit": 0.0, "site_moments_μB": {"Mn": [4.08, -4.08]}, "with_spin_orbit": {"sizes_of_spin_moments_μB": {"Mn": 4.08}}, "without_it_on_the_same_k_points": {"sizes_of_spin_moments_μB": {"Mn": 4.08}}, "list_of_orders": [{"order": "the ground state's order (spins opposed in none of the Mn–Mn pairs at 3.12 Å and all at 4.81 Å)", "energy_meV_per_magnetic_atom": -23}, {"order": "spins opposed in none of the Mn–Mn pairs at 3.12 Å and 3/4 at 4.81 Å", "energy_meV_per_magnetic_atom": -22}, {"order": "spins opposed in all of the Mn–Mn pairs at 3.12 Å and half at 4.81 Å", "energy_meV_per_magnetic_atom": -19.5}, {"order": "spins opposed in all of the Mn–Mn pairs at 3.12 Å and 1/4 at 4.81 Å", "energy_meV_per_magnetic_atom": -19.2}, {"order": "parallel spins", "energy_meV_per_magnetic_atom": 0}]}, "ground_state": {"method": "r²SCAN+U", "program": "dft", "energy_above_hull_meV_per_atom": 62}, "notes_on_the_results": {"notes": ["By their coarse meshes of k-points, the list's energies can be several meV off.", "Another structure of this formula, one built by analogy with a form of CoTeO₄, in space group P2_1/c, lies 35 meV per atom below the crystal.", "Spins are parallel out to 3.13 Å, and opposed in all of the Mn–Mn pairs at 4.79 Å and in all at 5.72 Å. The spins form alternating (010) layers, 3.5 Å apart.", "This is the lowest state found from 11 collinear starts. The list's distances and energies, per Mn, are from rougher runs with fewer k-points, on the structure relaxed from parallel spins. With the two compared states relaxed and with the full k-points, this state lies 26 meV per Mn below parallel spins. The list leaves out further states, from −19.1 up.", "The electrons with a U may settle in several states, and this is the lowest that a search found in this cell.", "The crystal comes out as a metal with its U, which suits insulators: a U favours moments, and an order of charges or orbitals that would open a gap can be missed."]}}